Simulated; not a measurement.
{"formula": "ScSb", "space_group": "P6_3/mmc", "property": "band gap", "method": {"name": "HSE06, without phonons or spin–orbit coupling, but for the values that name the coupling", "program": "dft", "known_error": "In our tests HSE06 closed several narrow gaps, of up to 0.3 eV, and an optical one of 0.75 eV. A zero can also be false where the real crystal has a lower symmetry."}, "structure": {"cell": {"a": 4.135, "c": 6.937}, "sites": [["Sc", "2a", 0, 0, 0], ["Sb", "2c", "1/3", "2/3", 0.25]], "relaxed_in": "r²SCAN+rVV10", "starting_structure": "a calculated one from the Open Quantum Materials Database"}, "values": {"band_gap_eV": 0.0, "band_gap_with_spin_orbit_eV": 0.0}, "ground_state": {"method": "r²SCAN+rVV10", "program": "dft", "energy_above_hull_meV_per_atom": 6, "band_gap_eV": 0.0, "band_gap_with_spin_orbit_eV": 0.0, "magnetic_order": "none"}, "notes_on_the_results": {"notes": ["When HSE06 is made self-consistent with spin–orbit coupling, there is still no gap.", "The remaining notes are on the crystal's structure and ground state.", "The crystal lies 6 meV per atom above another structure of this formula, a measured one (COD 1527139) in space group Fm-3m."]}, "run_times": {"this_property": ["HSE06 single point with band energies (4 atoms, 196 k-points, bands at 2 k-points): 14 s on 16 vCPUs (AMD EPYC).", "r²SCAN+SOC single point with band energies (4 atoms, 320 k-points, with a search for the band edges over many further k-points): 5 s on 16 vCPUs (AMD EPYC).", "HSE06+SOC single point with band energies (4 atoms, 196 k-points, bands at 2 k-points): 1.8 min on 16 vCPUs (AMD EPYC).", "r²SCAN single point, 2 runs (4 atoms): 7 s (144 k-points) and 17 s (2,560 k-points) on 4 vCPUs (Intel Xeon).", "r²SCAN single point with band energies (4 atoms, 600 k-points, bands at 188 k-points): 6 s on 4 vCPUs (AMD EPYC).", "Together these used 35 vCPU-minutes."]}}